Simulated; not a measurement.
{"formula": "Sr2ZnSnO5", "space_group": "Cmc2_1", "property": "piezoelectric response", "method": {"name": "r²SCAN, from the Berry phases and stresses of strained cells, the Born charges and the vibrations at Γ, at 0 K", "program": "dft", "known_error": "In our tests of r²SCAN on three crystals like wurtzite, d₃₃ was 2 to 20% from the measured one, and a soft crystal's coefficients, or those whose electrons' and atoms' parts largely cancel, can be much further off."}, "notes": ["The coefficients are the independent ones of one domain, in Voigt's notation, with x along a and y in the plane of a and b. e is for a held strain, and d for a free crystal. Both change sign in the inverted crystal.", "The values leave out spin–orbit coupling.", "The remaining notes are on the crystal's structure and ground state.", "The gap of an oxide of Zn, Cd, In or tetravalent Sn in r²SCAN is often half the real one."], "structure": {"cell": {"a": 3.305, "b": 14.142, "c": 10.568}, "sites": [["Sr", "4a", 0, 0.1007, 0], ["Sr", "4a", 0, 0.1309, 0.3769], ["Zn", "4a", 0, 0.4608, 0.2296], ["Sn", "4a", 0, 0.2143, 0.6637], ["O", "4a", 0, 0.067, 0.6385], ["O", "4a", 0, 0.28, 0.033], ["O", "4a", 0, 0.3055, 0.2901], ["O", "4a", 0, 0.357, 0.6814], ["O", "4a", 0, 0.4971, 0.8982]], "relaxed_in": "r²SCAN", "starting_structure": "a calculated one from the Alexandria database"}, "values": {"largest_longitudinal_e_C_per_m2": 1.68, "largest_longitudinal_d_pC_per_N": 30.7, "largest_shear_d_pC_per_N": 29.9, "size_of_hydrostatic_d_pC_per_N": 24.4, "largest_longitudinal_g_mV_m_per_N": 183, "largest_thickness_coupling_k2_percent": 25.5, "largest_shear_thickness_coupling_k2_percent": 13.2, "largest_clamped_film_e31f_C_per_m2": 1.13, "largest_harvesting_figure_GPa": 8.8, "e_C_per_m2": {"e15": 0.03, "e24": -0.08, "e31": 0.6, "e32": 0.86, "e33": 1.68}, "d_pC_per_N": {"d15": 0.6, "d24": -1.3, "d31": 1.4, "d32": -7.7, "d33": 30.7}, "elastic_constants_GPa": {"C11": 215, "C12": 25.6, "C13": 16.2, "C22": 102, "C23": 52.4, "C33": 67.0, "C44": 61.7, "C55": 43.4, "C66": 59.9}}, "ground_state": {"method": "r²SCAN", "program": "dft", "energy_above_hull_meV_per_atom": 67, "magnetic_order": "none"}, "notes_on_the_results": {"notes": ["The longitudinal e is largest in size along c, at +1.68 C/m². Of that, −0.05 comes from the electrons with the atoms held, and +1.73 from the atoms' shifts, to which the vibration at 47 cm⁻¹ (45% Sr, 41% Zn and 11% Sn, by kinetic energy) gives +1.27.", "A plate's most nearly longitudinal thickness vibration has a coupling k² of up to 25.5%, with the plate's normal along c. Along it, the static permittivity with the cell held is 13.8, and the stiffness against stretching is 67 GPa. A shear thickness vibration's k² is up to 13.2%, with the normal along (x, y, z) = (0.00, 0.45, 0.89). Its motion is along (x, y, z) = (0.00, 0.74, −0.67), with an e of 0.66 C/m² in size and a stiffness at zero field of 22.7 GPa. The static permittivity along that normal is 14.4.", "In a film that its substrate holds in the plane, the transverse coefficient e₃₁,f, which is the charge on its faces for a stretch in the plane, is up to 1.13 C/m² in size, with the film's normal along (x, y, z) = (0.00, 0.74, 0.67). With that normal, e₃₁,f is +1.13 C/m² for a stretch along (x, y, z) = (0.00, −0.67, 0.74), against +0.35 for one across that. Of the +1.13, −0.01 comes from the electrons with the atoms held, and +1.14 from the atoms' shifts, to which the vibration at 47 cm⁻¹ (45% Sr, 41% Zn and 11% Sn, by kinetic energy) gives +0.81. The harvesting figure e₃₁,f²/ε is up to 8.8 GPa, with the normal along (x, y, z) = (0.00, 0.75, 0.66), where the film's relative permittivity is 16.4.", "In size, the largest longitudinal d is 30.7 pC/N, along c. The largest voltage coefficient g of a plate with electrodes on its faces, which is d over the free crystal's permittivity, both along its normal, is 183 mV m/N, along c. The largest shear coefficient of any cut is 29.9 pC/N in size, with the field along (x, y, z) = (0.00, 0.57, 0.82), and the shear in a plane that contains the field. The hydrostatic coefficient, which is the polarisation that an equal pressure on all sides gives, is 24.4 pC/N in size. For a field along the polar axis, in whichever sense gives the larger result, the least of the three principal strain coefficients is −7.7 pC/N."]}, "run_times": {"this_property": ["r²SCAN DFPT Γ-point phonons, permittivity and Born charges with their ground state (18 atoms, 80 k-points, further k-points of its own for the field's response): 64 s on 16 vCPUs (AMD EPYC).", "r²SCAN single point with Berry-phase polarisation (18 atoms, 192 k-points): 37 s on 4 vCPUs (Intel Xeon).", "r²SCAN single point with Berry-phase polarisation, 6 runs (18 atoms, 192 k-points): 9 to 42 s each on 16 vCPUs, summing to 2.2 min.", "Together these used 55 vCPU-minutes."]}}